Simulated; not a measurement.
{"material": "monolayer ZrNCl on Bi(01-12)", "family": "contacts to monolayer semiconductors", "design": {"channel": "ZrNCl", "contact": "Bi", "face": "(01-12)"}, "system": "monolayer ZrNCl on Bi(01-12)", "channel": "ZrNCl", "contact": "Bi", "contact_structure": "arsenic type", "contact_face": "(01-12)", "method": "One unstrained sheet on a slab of the contact, relaxed in r²SCAN+rVV10 by our DFT code, with 0.1 eV of Gaussian smearing, from a structure that the learned potential PET-MAD had chosen and relaxed. The Fermi level and the electrostatic potential are from r²SCAN+rVV10 single points in our DFT code. The work of separation is from r²SCAN+rVV10 single points on the whole and its two parts, in our DFT code. The free sheet's HSE06 band edges, from our DFT code, with corrections for spin–orbit coupling and the k-mesh from r²SCAN+rVV10 in VASP 6.6.1 (our patched build), are placed by the electrostatic potential at the sheet's innermost atoms. The values are the cells' weighted mean. The sheet can shift the work function even of this contact's underside, so that is taken from a single point on each bare slab, with the contact's atoms left in place, in r²SCAN+rVV10 in our DFT code. The change in the vacuum level is counted from that bare underside too, so it includes any change that the sheet makes by moving the contact's top atoms.", "check_against_measurements": {"summary": "Against published spectra of 18 monolayers on clean conductors (such as those of Bruix et al.), hole barriers were 0.20 eV off (root mean square, and 0.64 at worst), and the change from one channel to another 0.13 eV off, while three monolayer transistors' electron barriers (Xing et al. and Liu et al.) were 0.16 to 0.63 eV under the calculated ones. The change from one contact to another is much less sure: in those spectra it was 0.23 eV off, no better than predicting no change (0.20), and in devices, mostly of thicker flakes that were calculated as one sheet, it was 0.34 eV off against 0.42, a gain that rests on one laboratory's series, with only 5 of 14 large calculated changes measured at half their size or more. One more measured contact gave no result, as its relaxation didn't settle. A later comparison, with one spectrum each of MoSSe, WSSe, PtTe₂, phosphorene, arsenene and PbI₂ (such as that of Sakano et al.), was worse: their hole barriers were 0.38 eV off (0.73 for phosphorene), and a change of channel 0.41 eV, against 0.73 for predicting none. Beyond those, only the dichalcogenides of Mo and W, PtSe₂, InSe and GaSe were compared. The other properties, the metallic compounds and most of the other contacts weren't.", "properties": {"electron barrier": {"bar": "missed, with an error of 0.23 eV in a change of contact in spectra, against 0.20 for predicting no change, though it met the bar in devices and, over all the spectra, for a change of channel", "least_change_taken_as_resolved": "0.45 eV"}, "hole barrier": {"bar": "missed, with an error of 0.23 eV in a change of contact in spectra, against 0.20 for predicting no change, though it met the bar in devices and, over all the spectra, for a change of channel", "least_change_taken_as_resolved": "0.45 eV"}}, "failed": {"a barrier's change between two contacts, against spectra": "an error in a change of 0.23 eV, against a bar of 0.40 and 0.20 for predicting no change, though it beat that against devices"}}, "limits": "This is an ideal, clean and static contact to an undoped sheet, unlike a metal that is evaporated straight onto one. The free sheet's edges are moved rigidly, which leaves out the contact's screening of the gap and the mixing of their states. Barriers read from transistors can be far lower. Only pure Fe, Co and Ni have spin, and no charge density wave is looked for, though a contact's free top layer can relax into one. A thin slab's work function and the change in its vacuum level swing with its thickness, and the sheet can settle differently on each slab. Here the two slabs' changes are 0.35 eV apart (8.6% of the work function).", "definitions": "The electron barrier is the sheet's conduction edge less the Fermi level, and the hole barrier the Fermi level less its valence edge. The spacing is between the two facing planes of atoms. The work of separation parts the two without letting either relax.", "free_sheet": {"structure": "β", "lattice_A": [3.604, 3.604], "ionisation_energy_eV": 7.379, "electron_affinity_eV": 4.498}, "values": {"electron_barrier_eV": 0.198, "hole_barrier_eV": 2.683, "work_function_of_slab_underside_eV": 4.046, "vacuum_level_change_on_adding_sheet_eV": 0.698, "rigid_work_of_separation_J_per_m2": 0.26, "spacing_between_outer_planes_A": 3.438}, "cells": [{"contact_thickness": "6 planes", "contact_strains": [-0.0033, -0.0222], "area_A2": 168.7, "weight": 0.5, "values": {"electron_barrier_eV": 0.211, "hole_barrier_eV": 2.67, "work_function_of_slab_underside_eV": 4.229, "vacuum_level_change_on_adding_sheet_eV": 0.523, "rigid_work_of_separation_J_per_m2": 0.251, "spacing_between_outer_planes_A": 3.547}, "largest_force_eV_per_A": 0.02, "structure_from_learned_potential": {"cell_A": [[-3.604, 12.483, 0.0], [-12.613, -3.121, 0.0], [0.0, 0.0, 30.357]], "symbols": ["Zr", "Zr", "N", "N", "Cl", "Cl", "Zr", "Zr", "N", "N", "Cl", "Cl", "Zr", "Zr", "N", "N", "Cl", "Cl", "Zr", "Zr", "N", "N", "Cl", "Cl", "Zr", "Zr", "N", "N", "Cl", "Cl", "Zr", "Zr", "N", "N", "Cl", "Cl", "Zr", "Zr", "N", "N", "Cl", "Cl", "Zr", "Zr", "N", "N", "Cl", "Cl", "Zr", "Zr", "N", "N", "Cl", "Cl", "Zr", "Zr", "N", "N", "Cl", "Cl", "Zr", "Zr", "N", "N", "Cl", "Cl", "Zr", "Zr", "N", "N", "Cl", "Cl", "Zr", "Zr", "N", "N", "Cl", "Cl", "Zr", "Zr", "N", "N", "Cl", "Cl", "Zr", "Zr", "N", "N", "Cl", "Cl", "Bi", "Bi", "Bi", "Bi", "Bi", "Bi", "Bi", "Bi", "Bi", "Bi", "Bi", "Bi", "Bi", "Bi", "Bi", "Bi", "Bi", "Bi", "Bi", "Bi", "Bi", "Bi", "Bi", "Bi", "Bi", "Bi", "Bi", "Bi", "Bi", "Bi", "Bi", "Bi", "Bi", "Bi", "Bi", "Bi", "Bi", "Bi", "Bi", "Bi", "Bi", "Bi", "Bi", "Bi", "Bi", "Bi", "Bi", "Bi"], "positions_A": [[-24.561, 3.862, 21.547], [-22.762, 4.904, 18.931], [-24.561, 3.861, 19.363], [-22.762, 4.903, 21.088], [-24.563, 5.941, 23.352], [-24.559, 5.952, 17.088], [-26.359, 6.982, 21.553], [-24.561, 8.024, 18.94], [-26.359, 6.98, 19.372], [-24.56, 8.023, 21.094], [-26.364, 9.063, 23.355], [-26.361, 9.066, 17.112], [-28.164, 10.104, 21.555], [-26.365, 11.145, 18.942], [-28.165, 10.102, 19.375], [-26.364, 11.145, 21.095], [-28.168, 12.186, 23.353], [-28.169, 12.175, 17.096], [-20.961, 3.864, 21.551], [-19.159, 4.902, 18.942], [-20.961, 3.863, 19.37], [-19.158, 4.901, 21.095], [-20.964, 5.941, 23.353], [-20.952, 5.95, 17.095], [-22.758, 6.984, 21.551], [-20.956, 8.024, 18.939], [-22.758, 6.984, 19.368], [-20.957, 8.022, 21.094], [-22.762, 9.062, 23.355], [-22.758, 9.078, 17.103], [-24.561, 10.105, 21.555], [-22.761, 11.145, 18.945], [-24.561, 10.104, 19.376], [-22.758, 11.144, 21.098], [-24.566, 12.186, 23.354], [-24.566, 12.185, 17.106], [-26.366, 13.227, 21.551], [-24.566, 14.266, 18.939], [-26.366, 13.225, 19.37], [-24.565, 14.266, 21.093], [-26.37, 15.306, 23.351], [-26.365, 15.305, 17.091], [-17.355, 3.862, 21.556], [-15.554, 4.9, 18.941], [-17.356, 3.86, 19.376], [-15.552, 4.899, 21.094], [-17.357, 5.94, 23.355], [-17.356, 5.94, 17.112], [-19.156, 6.983, 21.555], [-17.353, 8.021, 18.944], [-19.156, 6.983, 19.375], [-17.352, 8.02, 21.096], [-19.157, 9.06, 23.356], [-19.146, 9.068, 17.102], [-20.956, 10.104, 21.556], [-19.154, 11.142, 18.944], [-20.956, 10.104, 19.375], [-19.152, 11.141, 21.098], [-20.959, 12.182, 23.357], [-20.964, 12.189, 17.112], [-22.762, 13.226, 21.556], [-20.96, 14.264, 18.945], [-22.763, 13.226, 19.376], [-20.958, 14.262, 21.098], [-22.765, 15.304, 23.354], [-22.763, 15.309, 17.106], [-13.75, 3.861, 21.551], [-11.952, 4.901, 18.931], [-13.752, 3.858, 19.369], [-11.951, 4.902, 21.088], [-13.752, 5.941, 23.352], [-13.758, 5.933, 17.088], [-15.549, 6.981, 21.554], [-13.75, 8.021, 18.936], [-15.549, 6.979, 19.373], [-13.749, 8.021, 21.091], [-15.552, 9.06, 23.355], [-15.549, 9.06, 17.109], [-17.35, 10.102, 21.557], [-15.551, 11.142, 18.944], [-17.351, 10.101, 19.377], [-15.549, 11.142, 21.096], [-17.354, 12.183, 23.356], [-17.351, 12.174, 17.102], [-19.154, 13.224, 21.556], [-17.355, 14.261, 18.94], [-19.156, 13.222, 19.376], [-17.353, 14.262, 21.094], [-19.158, 15.304, 23.355], [-19.168, 15.298, 17.104], [-6.045, 8.707, 13.646], [-1.975, 6.407, 13.644], [-12.348, 7.158, 13.662], [-8.281, 4.807, 13.642], [-4.235, 2.467, 13.625], [-0.214, 0.155, 13.641], [-10.544, 0.923, 13.648], [-6.508, -1.454, 13.644], [-9.976, -2.029, 13.433], [-9.51, 8.094, 13.437], [-3.669, -0.488, 13.435], [-3.21, 9.692, 13.434], [-11.747, 4.225, 13.438], [-7.697, 1.861, 13.434], [-5.44, 5.764, 13.434], [-1.399, 3.455, 13.435], [-2.923, 9.49, 10.287], [-11.482, 4.028, 10.287], [-9.23, 7.93, 10.287], [-5.176, 5.589, 10.287], [-1.122, 3.248, 10.287], [-9.68, -2.213, 10.287], [-7.428, 1.688, 10.287], [-3.374, -0.653, 10.287], [-6.806, -1.272, 10.456], [-6.356, 8.871, 10.456], [-0.5, 0.289, 10.456], [-12.662, 7.311, 10.456], [-8.608, 4.97, 10.456], [-4.554, 2.629, 10.456], [-2.302, 6.53, 10.456], [-10.861, 1.069, 10.456], [-12.604, 7.277, 7.271], [-8.549, 4.936, 7.271], [-6.297, 8.837, 7.271], [-2.243, 6.496, 7.271], [-10.802, 1.035, 7.271], [-6.748, -1.306, 7.271], [-4.495, 2.595, 7.271], [-0.441, 0.255, 7.271], [-3.874, -0.364, 7.0], [-3.424, 9.779, 7.0], [-10.18, -1.924, 7.0], [-9.73, 8.218, 7.0], [-5.676, 5.878, 7.0], [-1.622, 3.537, 7.0], [-11.982, 4.317, 7.0], [-7.928, 1.977, 7.0]]}, "structure_after_dft": {"cell_A": [[-3.604, 12.483, 0.0], [-12.613, -3.121, 0.0], [0.0, 0.0, 30.357]], "symbols": ["Zr", "Zr", "N", "N", "Cl", "Cl", "Zr", "Zr", "N", "N", "Cl", "Cl", "Zr", "Zr", "N", "N", "Cl", "Cl", "Zr", "Zr", "N", "N", "Cl", "Cl", "Zr", "Zr", "N", "N", "Cl", "Cl", "Zr", "Zr", "N", "N", "Cl", "Cl", "Zr", "Zr", "N", "N", "Cl", "Cl", "Zr", "Zr", "N", "N", "Cl", "Cl", "Zr", "Zr", "N", "N", "Cl", "Cl", "Zr", "Zr", "N", "N", "Cl", "Cl", "Zr", "Zr", "N", "N", "Cl", "Cl", "Zr", "Zr", "N", "N", "Cl", "Cl", "Zr", "Zr", "N", "N", "Cl", "Cl", "Zr", "Zr", "N", "N", "Cl", "Cl", "Zr", "Zr", "N", "N", "Cl", "Cl", "Bi", "Bi", "Bi", "Bi", "Bi", "Bi", "Bi", "Bi", "Bi", "Bi", "Bi", "Bi", "Bi", "Bi", "Bi", "Bi", "Bi", "Bi", "Bi", "Bi", "Bi", "Bi", "Bi", "Bi", "Bi", "Bi", "Bi", "Bi", "Bi", "Bi", "Bi", "Bi", "Bi", "Bi", "Bi", "Bi", "Bi", "Bi", "Bi", "Bi", "Bi", "Bi", "Bi", "Bi", "Bi", "Bi", "Bi", "Bi"], "positions_A": [[-24.561, 3.861, 21.527], [-22.76, 4.903, 18.909], [-24.561, 3.861, 19.352], [-22.762, 4.903, 21.073], [-24.56, 5.941, 23.334], [-24.562, 5.948, 17.086], [-26.361, 6.981, 21.531], [-24.561, 8.024, 18.916], [-26.361, 6.981, 19.36], [-24.56, 8.023, 21.078], [-26.362, 9.063, 23.336], [-26.361, 9.061, 17.101], [-28.165, 10.103, 21.532], [-26.364, 11.143, 18.918], [-28.166, 10.102, 19.36], [-26.364, 11.145, 21.079], [-28.166, 12.186, 23.335], [-28.167, 12.176, 17.089], [-20.961, 3.863, 21.529], [-19.157, 4.902, 18.918], [-20.961, 3.863, 19.356], [-19.158, 4.902, 21.078], [-20.96, 5.942, 23.334], [-20.953, 5.946, 17.088], [-22.759, 6.982, 21.529], [-20.957, 8.024, 18.916], [-22.758, 6.983, 19.355], [-20.958, 8.023, 21.078], [-22.76, 9.062, 23.336], [-22.759, 9.076, 17.096], [-24.562, 10.104, 21.532], [-22.761, 11.145, 18.921], [-24.562, 10.104, 19.361], [-22.76, 11.144, 21.081], [-24.563, 12.186, 23.336], [-24.565, 12.185, 17.1], [-26.366, 13.226, 21.529], [-24.564, 14.265, 18.916], [-26.366, 13.225, 19.357], [-24.565, 14.266, 21.078], [-26.366, 15.306, 23.333], [-26.364, 15.304, 17.084], [-17.355, 3.862, 21.533], [-15.553, 4.901, 18.917], [-17.356, 3.862, 19.362], [-15.552, 4.901, 21.078], [-17.354, 5.941, 23.336], [-17.352, 5.942, 17.101], [-19.157, 6.982, 21.532], [-17.353, 8.022, 18.92], [-19.156, 6.983, 19.36], [-17.353, 8.021, 21.08], [-19.156, 9.062, 23.336], [-19.149, 9.064, 17.096], [-20.958, 10.103, 21.533], [-19.155, 11.143, 18.921], [-20.957, 10.104, 19.36], [-19.155, 11.143, 21.081], [-20.958, 12.184, 23.337], [-20.964, 12.189, 17.105], [-22.762, 13.225, 21.533], [-20.96, 14.265, 18.921], [-22.763, 13.226, 19.362], [-20.958, 14.264, 21.081], [-22.762, 15.306, 23.336], [-22.763, 15.307, 17.101], [-13.75, 3.861, 21.529], [-11.95, 4.901, 18.91], [-13.751, 3.86, 19.356], [-11.951, 4.903, 21.074], [-13.749, 5.942, 23.334], [-13.757, 5.938, 17.087], [-15.55, 6.981, 21.531], [-13.75, 8.022, 18.914], [-15.55, 6.981, 19.36], [-13.749, 8.022, 21.076], [-15.55, 9.061, 23.336], [-15.547, 9.06, 17.102], [-17.353, 10.102, 21.533], [-15.551, 11.142, 18.92], [-17.353, 10.102, 19.362], [-15.551, 11.143, 21.08], [-17.353, 12.184, 23.337], [-17.351, 12.178, 17.097], [-19.156, 13.224, 21.533], [-17.355, 14.263, 18.917], [-19.156, 13.223, 19.361], [-17.354, 14.264, 21.078], [-19.155, 15.305, 23.336], [-19.167, 15.299, 17.098], [-6.14, 8.741, 13.55], [-2.073, 6.419, 13.545], [-12.444, 7.187, 13.561], [-8.378, 4.837, 13.553], [-4.334, 2.498, 13.537], [-0.295, 0.169, 13.545], [-10.644, 0.947, 13.55], [-6.597, -1.415, 13.547], [-10.058, -2.001, 13.481], [-9.598, 8.127, 13.485], [-3.752, -0.452, 13.475], [-3.295, 9.707, 13.481], [-11.839, 4.248, 13.483], [-7.792, 1.889, 13.478], [-5.532, 5.797, 13.477], [-1.489, 3.469, 13.474], [-2.923, 9.49, 10.363], [-11.482, 4.028, 10.363], [-9.23, 7.93, 10.363], [-5.176, 5.589, 10.363], [-1.122, 3.248, 10.363], [-9.68, -2.213, 10.363], [-7.428, 1.688, 10.363], [-3.374, -0.653, 10.363], [-6.806, -1.272, 10.401], [-6.356, 8.871, 10.401], [-0.5, 0.289, 10.401], [-12.662, 7.311, 10.401], [-8.608, 4.97, 10.401], [-4.554, 2.629, 10.401], [-2.302, 6.53, 10.401], [-10.861, 1.069, 10.401], [-12.604, 7.277, 7.246], [-8.549, 4.936, 7.246], [-6.297, 8.837, 7.246], [-2.243, 6.496, 7.246], [-10.802, 1.035, 7.246], [-6.748, -1.306, 7.246], [-4.495, 2.595, 7.246], [-0.441, 0.255, 7.246], [-3.874, -0.364, 7.212], [-3.424, 9.779, 7.212], [-10.18, -1.924, 7.212], [-9.73, 8.218, 7.212], [-5.676, 5.878, 7.212], [-1.622, 3.537, 7.212], [-11.982, 4.317, 7.212], [-7.928, 1.977, 7.212]]}}, {"contact_thickness": "8 planes", "contact_strains": [-0.0033, -0.0222], "area_A2": 168.7, "weight": 0.5, "values": {"electron_barrier_eV": 0.185, "hole_barrier_eV": 2.696, "work_function_of_slab_underside_eV": 3.864, "vacuum_level_change_on_adding_sheet_eV": 0.873, "rigid_work_of_separation_J_per_m2": 0.268, "spacing_between_outer_planes_A": 3.329}, "largest_force_eV_per_A": 0.02, "structure_from_learned_potential": {"cell_A": [[-3.604, 12.483, 0.0], [-12.613, -3.121, 0.0], [0.0, 0.0, 33.503]], "symbols": ["Zr", "Zr", "N", "N", "Cl", "Cl", "Zr", "Zr", "N", "N", "Cl", "Cl", "Zr", "Zr", "N", "N", "Cl", "Cl", "Zr", "Zr", "N", "N", "Cl", "Cl", "Zr", "Zr", "N", "N", "Cl", "Cl", "Zr", "Zr", "N", "N", "Cl", "Cl", "Zr", "Zr", "N", "N", "Cl", "Cl", "Zr", "Zr", "N", "N", "Cl", "Cl", "Zr", "Zr", "N", "N", "Cl", "Cl", "Zr", "Zr", "N", "N", "Cl", "Cl", "Zr", "Zr", "N", "N", "Cl", "Cl", "Zr", "Zr", "N", "N", "Cl", "Cl", "Zr", "Zr", "N", "N", "Cl", "Cl", "Zr", "Zr", "N", "N", "Cl", "Cl", "Zr", "Zr", "N", "N", "Cl", "Cl", "Bi", "Bi", "Bi", "Bi", "Bi", "Bi", "Bi", "Bi", "Bi", "Bi", "Bi", "Bi", "Bi", "Bi", "Bi", "Bi", "Bi", "Bi", "Bi", "Bi", "Bi", "Bi", "Bi", "Bi", "Bi", "Bi", "Bi", "Bi", "Bi", "Bi", "Bi", "Bi", "Bi", "Bi", "Bi", "Bi", "Bi", "Bi", "Bi", "Bi", "Bi", "Bi", "Bi", "Bi", "Bi", "Bi", "Bi", "Bi", "Bi", "Bi", "Bi", "Bi", "Bi", "Bi", "Bi", "Bi", "Bi", "Bi", "Bi", "Bi", "Bi", "Bi", "Bi", "Bi"], "positions_A": [[-21.336, 6.343, 24.699], [-19.534, 7.38, 22.084], [-21.337, 6.341, 22.516], [-19.534, 7.379, 24.238], [-21.338, 8.419, 26.5], [-21.34, 8.42, 20.247], [-23.136, 9.464, 24.7], [-21.332, 10.503, 22.092], [-23.135, 9.465, 22.518], [-21.331, 10.5, 24.243], [-23.138, 11.541, 26.502], [-23.123, 11.554, 20.257], [-24.937, 12.587, 24.701], [-23.133, 13.624, 22.095], [-24.936, 12.588, 22.519], [-23.132, 13.622, 24.245], [-24.941, 14.666, 26.501], [-24.939, 14.674, 20.245], [-17.731, 6.343, 24.698], [-15.933, 7.383, 22.08], [-17.732, 6.339, 22.515], [-15.932, 7.384, 24.234], [-17.733, 8.422, 26.497], [-17.735, 8.413, 20.233], [-19.529, 9.461, 24.698], [-17.73, 10.502, 22.08], [-19.53, 9.46, 22.514], [-17.73, 10.502, 24.235], [-19.53, 11.54, 26.501], [-19.531, 11.542, 20.242], [-21.329, 12.583, 24.705], [-19.529, 13.623, 22.093], [-21.328, 12.582, 22.526], [-19.526, 13.622, 24.244], [-21.333, 14.664, 26.503], [-21.329, 14.655, 20.265], [-23.135, 15.706, 24.703], [-21.334, 16.742, 22.091], [-23.136, 15.704, 22.522], [-21.332, 16.743, 24.242], [-23.14, 17.785, 26.5], [-23.141, 17.776, 20.243], [-14.129, 6.346, 24.697], [-12.331, 7.386, 22.084], [-14.131, 6.343, 22.514], [-12.329, 7.386, 24.236], [-14.134, 8.426, 26.495], [-14.133, 8.422, 20.231], [-15.929, 9.465, 24.693], [-14.131, 10.507, 22.077], [-15.93, 9.463, 22.508], [-14.131, 10.506, 24.232], [-15.93, 11.544, 26.496], [-15.925, 11.549, 20.231], [-17.725, 12.584, 24.698], [-15.927, 13.628, 22.081], [-17.726, 12.583, 22.513], [-15.927, 13.627, 24.236], [-17.728, 14.665, 26.5], [-17.726, 14.672, 20.242], [-19.529, 15.705, 24.703], [-17.732, 16.746, 22.088], [-19.53, 15.702, 22.522], [-17.729, 16.747, 24.24], [-19.534, 17.788, 26.499], [-19.54, 17.772, 20.246], [-10.526, 6.347, 24.699], [-8.723, 7.382, 22.088], [-10.527, 6.346, 22.516], [-8.722, 7.382, 24.241], [-10.531, 8.424, 26.498], [-10.534, 8.431, 20.246], [-12.329, 9.468, 24.695], [-10.527, 10.506, 22.086], [-12.33, 9.468, 22.511], [-10.526, 10.504, 24.238], [-12.332, 11.544, 26.497], [-12.32, 11.56, 20.234], [-14.126, 12.587, 24.695], [-12.324, 13.628, 22.086], [-14.125, 12.588, 22.511], [-12.325, 13.626, 24.238], [-14.129, 14.666, 26.498], [-14.118, 14.678, 20.238], [-15.926, 15.708, 24.698], [-14.126, 16.749, 22.086], [-15.926, 15.708, 22.515], [-14.125, 16.748, 24.24], [-15.932, 17.79, 26.498], [-15.934, 17.794, 20.247], [-6.064, 8.736, 16.66], [-2.025, 6.38, 16.66], [-12.366, 7.148, 16.657], [-8.328, 4.804, 16.658], [-4.292, 2.486, 16.661], [-0.218, 0.14, 16.659], [-10.592, 0.897, 16.66], [-6.52, -1.438, 16.659], [-9.948, -2.064, 16.869], [-9.476, 8.075, 16.867], [-3.644, -0.482, 16.87], [-3.176, 9.665, 16.867], [-11.744, 4.178, 16.87], [-7.71, 1.825, 16.864], [-5.445, 5.762, 16.858], [-1.405, 3.41, 16.872], [-2.923, 9.49, 13.837], [-11.482, 4.028, 13.837], [-9.23, 7.93, 13.837], [-5.176, 5.589, 13.837], [-1.122, 3.248, 13.837], [-9.68, -2.213, 13.837], [-7.428, 1.688, 13.837], [-3.374, -0.653, 13.837], [-6.806, -1.272, 13.633], [-6.356, 8.871, 13.633], [-0.5, 0.289, 13.633], [-12.662, 7.311, 13.633], [-8.608, 4.97, 13.633], [-4.554, 2.629, 13.633], [-2.302, 6.53, 13.633], [-10.861, 1.069, 13.633], [-12.604, 7.277, 10.052], [-8.549, 4.936, 10.052], [-6.297, 8.837, 10.052], [-2.243, 6.496, 10.052], [-10.802, 1.035, 10.052], [-6.748, -1.306, 10.052], [-4.495, 2.595, 10.052], [-0.441, 0.255, 10.052], [-3.874, -0.364, 10.292], [-3.424, 9.779, 10.292], [-10.18, -1.924, 10.292], [-9.73, 8.218, 10.292], [-5.676, 5.878, 10.292], [-1.622, 3.537, 10.292], [-11.982, 4.317, 10.292], [-7.928, 1.977, 10.292], [-9.671, 8.184, 7.265], [-5.617, 5.844, 7.265], [-3.365, 9.745, 7.265], [-11.923, 4.283, 7.265], [-7.869, 1.942, 7.265], [-3.815, -0.398, 7.265], [-1.563, 3.503, 7.265], [-10.121, -1.958, 7.265], [-0.941, 0.544, 7.0], [-13.104, 7.565, 7.0], [-7.248, -1.017, 7.0], [-6.797, 9.126, 7.0], [-2.743, 6.785, 7.0], [-11.302, 1.324, 7.0], [-9.05, 5.225, 7.0], [-4.996, 2.884, 7.0]]}, "structure_after_dft": {"cell_A": [[-3.604, 12.483, 0.0], [-12.613, -3.121, 0.0], [0.0, 0.0, 33.503]], "symbols": ["Zr", "Zr", "N", "N", "Cl", "Cl", "Zr", "Zr", "N", "N", "Cl", "Cl", "Zr", "Zr", "N", "N", "Cl", "Cl", "Zr", "Zr", "N", "N", "Cl", "Cl", "Zr", "Zr", "N", "N", "Cl", "Cl", "Zr", "Zr", "N", "N", "Cl", "Cl", "Zr", "Zr", "N", "N", "Cl", "Cl", "Zr", "Zr", "N", "N", "Cl", "Cl", "Zr", "Zr", "N", "N", "Cl", "Cl", "Zr", "Zr", "N", "N", "Cl", "Cl", "Zr", "Zr", "N", "N", "Cl", "Cl", "Zr", "Zr", "N", "N", "Cl", "Cl", "Zr", "Zr", "N", "N", "Cl", "Cl", "Zr", "Zr", "N", "N", "Cl", "Cl", "Zr", "Zr", "N", "N", "Cl", "Cl", "Bi", "Bi", "Bi", "Bi", "Bi", "Bi", "Bi", "Bi", "Bi", "Bi", "Bi", "Bi", "Bi", "Bi", "Bi", "Bi", "Bi", "Bi", "Bi", "Bi", "Bi", "Bi", "Bi", "Bi", "Bi", "Bi", "Bi", "Bi", "Bi", "Bi", "Bi", "Bi", "Bi", "Bi", "Bi", "Bi", "Bi", "Bi", "Bi", "Bi", "Bi", "Bi", "Bi", "Bi", "Bi", "Bi", "Bi", "Bi", "Bi", "Bi", "Bi", "Bi", "Bi", "Bi", "Bi", "Bi", "Bi", "Bi", "Bi", "Bi", "Bi", "Bi", "Bi", "Bi"], "positions_A": [[-21.336, 6.343, 24.713], [-19.534, 7.381, 22.096], [-21.336, 6.342, 22.537], [-19.534, 7.382, 24.258], [-21.334, 8.42, 26.518], [-21.349, 8.421, 20.277], [-23.137, 9.464, 24.716], [-21.333, 10.504, 22.107], [-23.136, 9.466, 22.545], [-21.332, 10.5, 24.266], [-23.137, 11.542, 26.521], [-23.117, 11.557, 20.3], [-24.94, 12.586, 24.715], [-23.134, 13.624, 22.112], [-24.939, 12.588, 22.54], [-23.135, 13.624, 24.268], [-24.941, 14.666, 26.52], [-24.938, 14.668, 20.262], [-17.732, 6.343, 24.712], [-15.932, 7.381, 22.096], [-17.733, 6.341, 22.537], [-15.932, 7.384, 24.258], [-17.731, 8.424, 26.516], [-17.728, 8.416, 20.259], [-19.53, 9.461, 24.711], [-17.73, 10.502, 22.092], [-19.53, 9.46, 22.534], [-17.73, 10.503, 24.255], [-19.527, 11.54, 26.519], [-19.537, 11.543, 20.268], [-21.331, 12.582, 24.72], [-19.53, 13.623, 22.109], [-21.33, 12.582, 22.553], [-19.527, 13.622, 24.268], [-21.333, 14.665, 26.522], [-21.327, 14.652, 20.309], [-23.138, 15.706, 24.717], [-21.335, 16.742, 22.108], [-23.14, 15.706, 22.543], [-21.335, 16.745, 24.266], [-23.138, 17.787, 26.519], [-23.138, 17.782, 20.261], [-14.13, 6.344, 24.714], [-12.33, 7.385, 22.103], [-14.132, 6.343, 22.541], [-12.328, 7.385, 24.261], [-14.131, 8.426, 26.516], [-14.129, 8.416, 20.263], [-15.93, 9.464, 24.708], [-14.129, 10.506, 22.093], [-15.929, 9.462, 22.531], [-14.131, 10.506, 24.256], [-15.929, 11.544, 26.515], [-15.922, 11.542, 20.258], [-17.726, 12.582, 24.711], [-15.927, 13.626, 22.093], [-17.726, 12.582, 22.534], [-15.928, 13.626, 24.256], [-17.725, 14.664, 26.519], [-17.732, 14.674, 20.271], [-19.53, 15.704, 24.719], [-17.732, 16.745, 22.105], [-19.531, 15.702, 22.55], [-17.729, 16.746, 24.264], [-19.533, 17.789, 26.519], [-19.538, 17.761, 20.285], [-10.526, 6.344, 24.713], [-8.724, 7.383, 22.1], [-10.525, 6.344, 22.538], [-8.724, 7.384, 24.262], [-10.526, 8.424, 26.517], [-10.542, 8.431, 20.287], [-12.329, 9.466, 24.712], [-10.526, 10.506, 22.104], [-12.331, 9.467, 22.539], [-10.526, 10.504, 24.262], [-12.329, 11.544, 26.517], [-12.312, 11.558, 20.27], [-14.128, 12.585, 24.709], [-12.324, 13.628, 22.102], [-14.126, 12.586, 22.533], [-12.326, 13.627, 24.262], [-14.129, 14.665, 26.517], [-14.122, 14.668, 20.259], [-15.927, 15.705, 24.712], [-14.127, 16.748, 22.098], [-15.927, 15.706, 22.536], [-14.128, 16.748, 24.26], [-15.929, 17.788, 26.518], [-15.939, 17.801, 20.283], [-6.053, 8.72, 16.472], [-2.009, 6.365, 16.476], [-12.351, 7.133, 16.478], [-8.317, 4.791, 16.471], [-4.272, 2.465, 16.476], [-0.209, 0.13, 16.473], [-10.582, 0.884, 16.472], [-6.505, -1.45, 16.477], [-9.96, -2.064, 16.954], [-9.482, 8.078, 16.943], [-3.648, -0.486, 16.95], [-3.19, 9.672, 16.947], [-11.75, 4.174, 16.945], [-7.724, 1.829, 16.937], [-5.457, 5.763, 16.93], [-1.412, 3.412, 16.955], [-2.923, 9.49, 13.916], [-11.482, 4.028, 13.916], [-9.23, 7.93, 13.916], [-5.176, 5.589, 13.916], [-1.122, 3.248, 13.916], [-9.68, -2.213, 13.916], [-7.428, 1.688, 13.916], [-3.374, -0.653, 13.916], [-6.806, -1.272, 13.43], [-6.356, 8.871, 13.43], [-0.5, 0.289, 13.43], [-12.662, 7.311, 13.43], [-8.608, 4.97, 13.43], [-4.554, 2.629, 13.43], [-2.302, 6.53, 13.43], [-10.861, 1.069, 13.43], [-12.604, 7.277, 9.92], [-8.549, 4.936, 9.92], [-6.297, 8.837, 9.92], [-2.243, 6.496, 9.92], [-10.802, 1.035, 9.92], [-6.748, -1.306, 9.92], [-4.495, 2.595, 9.92], [-0.441, 0.255, 9.92], [-3.874, -0.364, 10.412], [-3.424, 9.779, 10.412], [-10.18, -1.924, 10.412], [-9.73, 8.218, 10.412], [-5.676, 5.878, 10.412], [-1.622, 3.537, 10.412], [-11.982, 4.317, 10.412], [-7.928, 1.977, 10.412], [-9.671, 8.184, 7.382], [-5.617, 5.844, 7.382], [-3.365, 9.745, 7.382], [-11.923, 4.283, 7.382], [-7.869, 1.942, 7.382], [-3.815, -0.398, 7.382], [-1.563, 3.503, 7.382], [-10.121, -1.958, 7.382], [-0.941, 0.544, 6.874], [-13.104, 7.565, 6.874], [-7.248, -1.017, 6.874], [-6.797, 9.126, 6.874], [-2.743, 6.785, 6.874], [-11.302, 1.324, 6.874], [-9.05, 5.225, 6.874], [-4.996, 2.884, 6.874]]}}], "notes_on_the_results": {"notes": ["in the first cell, the slab no longer has its crystal's structure, since two of its planes that were built 0.21 Å apart are now nearly level (0.04 Å apart)", "in the second cell, the slab no longer has its crystal's structure, since two of its planes that were built 0.21 Å apart have changed places, and lie 0.49 Å apart", "in the slab's own method the sheet's conduction edge lies at −0.06 eV from the Fermi level, so with 0.1 eV of smearing electrons enter that band and hold the Fermi level there; the electron barrier uses HSE06's edge with its spin–orbit shift, which lies at +0.26 eV from that one"]}, "run_times": ["starting structure from the learned potential PET-MAD, 2 runs (138 to 154 atoms): 92 to 107 s each on 16 vCPUs (AMD EPYC).", "r²SCAN+rVV10 relaxation in our DFT code, 2 runs (138 to 154 atoms): 581 to 1,574 s each on 60 vCPUs (AMD EPYC).", "r²SCAN+rVV10 single point in our DFT code, 2 runs (138 to 154 atoms): 220 to 295 s each on 60 vCPUs (AMD EPYC).", "r²SCAN+rVV10 single points on the whole and its two parts in our DFT code, 2 runs (138 to 154 atoms): 435 to 576 s each on 60 vCPUs (AMD EPYC).", "single point in r²SCAN+rVV10, in our DFT code, 2 runs (48 to 64 atoms): 56 to 74 s each on 16 vCPUs (AMD EPYC, Intel Xeon)."]}